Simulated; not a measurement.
{"formula": "K3LiRhO4", "space_group": "C2/c", "property": "magnetic ordering temperature, exchange couplings and magnons", "method": {"name": "r²SCAN fit to collinear orders' energies, with a classical Monte Carlo", "program": "The DFT code and UppASD 6.0.2", "known_error": "On insulators in our tests, it came within a quarter of the measured ordering temperature for 8 of 17, and was mostly too high."}, "notes": ["The couplings are from the energies of collinear orders, with the relaxed crystal held. 19 runs were made, in cells of up to 36 atoms. The k-meshes have 18 to 36 points.", "The magnons are from linear spin-wave theory without anisotropy.", "The Curie–Weiss temperature is much rougher than an ordering temperature, and can have the wrong sign where couplings compete.", "A coupling's neighbours are the number of such pairs that an atom of its first site has, on average.", "With the same couplings, quantum spins S would have mean-field and Curie–Weiss temperatures (S + 1)/S times as large as these classical ones.", "The remaining notes are on the crystal's structure and ground state.", "r²SCAN can choose the wrong magnetic order, or give one to a crystal that really has none."], "caution": "The crystal's structure or ground state is in some doubt; see the notes after the results.", "structure": {"cell": {"a": 10.67, "b": 9.595, "c": 5.847, "beta": 104.56}, "sites": [["K", "4e", 0, 0.0955, 0.25], ["K", "8f", 0.1551, 0.4106, 0.4771], ["Li", "4e", 0, 0.7696, 0.25], ["Rh", "4c", 0.25, 0.25, 0], ["O", "8f", 0.0892, 0.3234, 0.0304], ["O", "8f", 0.1573, 0.1381, 0.741]], "relaxed_in": "r²SCAN", "starting_structure": "a calculated one from the Open Quantum Materials Database"}, "values": {"neel_temperature_K": 6.5, "mean_field_temperature_K": 8.4, "curie_weiss_temperature_K": 0.13, "model_keeps_the_order": true, "magnon_bandwidth_meV": 1.8, "fastest_magnon_speed_km_per_s": 0.6, "slowest_magnon_speed_km_per_s": 0.44, "mean_spins_with_what_they_induce_μB": {"Rh": 3.0}, "chief_couplings": [{"pair": "Rh–Rh", "distance_Å": 5.4, "neighbours": 2, "spins": "opposed", "J_meV": -0.4}, {"pair": "Rh–Rh", "distance_Å": 5.62, "neighbours": 4, "spins": "parallel", "J_meV": 0.16}, {"pair": "Rh–Rh", "distance_Å": 5.85, "neighbours": 2, "spins": "parallel", "J_meV": 0.24}, {"pair": "Rh–Rh", "distance_Å": 6.7, "neighbours": 2, "spins": "opposed", "J_meV": -0.07}, {"pair": "Rh–Rh", "distance_Å": 7.17, "neighbours": 2, "spins": "opposed", "J_meV": -0.04}, {"pair": "Rh–Rh", "distance_Å": 8.37, "neighbours": 2, "spins": "opposed", "J_meV": -0.03}]}, "ground_state": {"method": "r²SCAN", "program": "dft", "energy_above_hull_meV_per_atom": 0, "magnetic_order": "antiferromagnetic"}, "notes_on_the_results": {"notes": ["They are fitted to E = −Σ J e·e over pairs of unit vectors, so a positive J favours parallel spins. There are 8 couplings, out to 8.4 Å, which take in those of longer bonds. Of the couplings, 2 are too small to tell from none, and taken as none. The fit misses the energies by 0.01 meV per spin, where those energies span 1.7 meV per spin.", "All of one atom's couplings add up to: Rh +2.18 meV. In such a sum each counts as positive where it favours this order. In the model, parallel spins lie 1.1 meV per spin above this order, with the structure held.", "In the model this order is stable against every small turn, so no spiral, canting or other order lies lower.", "The remaining notes are on the crystal's structure and ground state.", "Without a U, the gap in r²SCAN of a compound with moments on an open d shell can be several times too narrow.", "The ground state leaves out spin–orbit coupling, which is strong on Rh, and can change or remove the moments, and with them the order and any gap."]}, "run_times": {"this_property": ["r²SCAN single point, 18 runs (spin-polarised): from 12 s (36 atoms, 24 k-points) to 32 s (36 atoms, 20 k-points) on 16 vCPUs, summing to 6.9 min.", "r²SCAN single point (18 atoms, 36 k-points, spin-polarised): 32 s on 4 vCPUs (Intel Xeon).", "UppASD, classical Heisenberg Monte Carlo temperature scan with the model's ground state and spin waves (4 spins and 28 couplings per cell, supercells of some thousands of spins): 18 s on 16 vCPUs (AMD EPYC).", "Together these used 2.0 vCPU-hours."]}}